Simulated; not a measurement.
{"formula": "CoSb2O6", "space_group": "P4_2/mnm", "property": "magnetic ground state among collinear orders", "method": {"name": "r²SCAN+U (U = 2.3 eV on Co)", "program": "dft", "known_error": "On oxides and halides with a U in our tests, it told rightly whether a magnet has a net moment or is an antiferromagnet in 158 of 184, missed measured ordered moments by 0.3 μB on average, and gave an order to 10 of 11 that really have none."}, "notes": ["The moments are spins alone, and a site's is that within a sphere whose radius is about 0.4 of its atom's shortest bond.", "The values with spin–orbit coupling rest on a further run, with no atom moved and the spins started along c. All the others leave it out.", "In our tests on oxides, the gap in r²SCAN with a U missed measured ones by 0.5 eV on average, and was about as often too wide as too narrow."], "caution": "Some of these results are doubtful; see the notes after them.", "structure": {"cell": {"a": 4.671, "c": 9.327}, "sites": [["Co", "2a", 0, 0, 0], ["Sb", "4e", 0, 0, 0.3322], ["O", "4f", 0.3105, 0.3105, 0], ["O", "8j", 0.3011, 0.3011, 0.3266]], "relaxed_in": "r²SCAN+U (U = 2.3 eV on Co)", "starting_structure": "a measured one from the Crystallography Open Database"}, "values": {"magnetic_order": "antiferromagnetic", "kind_of_order_is_decided_in_this_method": true, "net_moment_μB_per_formula_unit": 0.0, "site_moments_μB": {"Co": [2.61, -2.61]}, "with_spin_orbit": {"sizes_of_spin_moments_μB": {"Co": 2.61}}, "without_it_on_the_same_k_points": {"sizes_of_spin_moments_μB": {"Co": 2.61}}, "list_of_orders": [{"order": "the ground state's order (spins opposed in half of the Co–Co pairs at 4.67 Å and half at 5.71 Å)", "energy_meV_per_magnetic_atom": -3.9}, {"order": "parallel spins", "energy_meV_per_magnetic_atom": 0}, {"order": "spins opposed in all of the Co–Co pairs at 4.67 Å and half at 5.71 Å", "energy_meV_per_magnetic_atom": 0.3}, {"order": "spins opposed in none of the Co–Co pairs at 4.67 Å and half at 5.71 Å", "energy_meV_per_magnetic_atom": 0.6}]}, "measured": ["The measured magnetic order is antiferromagnetic, at low temperature (quoted by Rebello et al., arXiv:1306.3961, 2013).", "The measured ordered moment of its Co atoms is 3.3 ± 0.2 μB, extrapolated to 0 K, by neutron diffraction (Reimers et al., Journal of Solid State Chemistry, 1989).", "A real order can be non-collinear, or repeat over a longer distance than any of the few arrangements that are calculated.", "An ordered moment that is measured by neutrons includes the orbital part, and in an antiferromagnet is lowered by zero-point fluctuations of the spins, while a calculated one is the spin within a sphere."], "ground_state": {"method": "r²SCAN+U", "program": "dft", "energy_above_hull_meV_per_atom": 0}, "notes_on_the_results": {"notes": ["By their coarse meshes of k-points, the list's energies can be several meV off.", "Spins are opposed in half of the Co–Co pairs at 4.67 Å and in half at 5.71 Å. The spins form (100) layers 2.3 Å apart, two up and two down.", "This is the lowest state found from six collinear starts. The list's distances and energies, per Co, are from rougher runs with fewer k-points, on the structure relaxed from parallel spins. With the full k-points, and relaxed only where that promised a gain, this state lies 3.9 meV per Co below parallel spins. The list leaves out further states, from +1.4 up.", "The electrons with a U may settle in several states, and this is the lowest that a search found in this cell."]}}